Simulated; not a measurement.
{"formula": "HgCdS2", "space_group": "R3m", "property": "relaxed structure and formation energy", "method": {"name": "r²SCAN+rVV10", "program": "dft", "known_error": "On compounds with a large volume per atom in our tests, it missed measured formation enthalpies by 0.06 eV per atom and volumes by 1.7% on average. Its competing phases and elements may have used any of our builds. Put on one zero, their energies agreed within 0.13 meV per atom in nine of ten, but about one magnetic run in fifty ended in another state."}, "notes": ["A learned potential took the relaxation's first steps, and DFT finished it. No distortion of lower symmetry was looked for, except any that an order of spins or orbitals brings, so the crystal may be unstable against one.", "The values with spin–orbit coupling rest on a further run, with no atom moved. All the others leave it out.", "The hull is built from a list of measured and predicted phases of these elements, in the same method. Most of those were relaxed by a learned potential and then loosely by DFT, which in a few left the potential's cell as it was.", "A label such as S1 counts that element's sites, in the structure's order.", "The formation energy is relative to solid Hg, hcp Cd and orthorhombic S₈."], "caution": "Some of these results are doubtful; see the notes after them.", "values": {"formation_energy_eV_per_atom": -0.489, "energy_above_hull_meV_per_atom": 25, "cohesive_energy_eV_per_atom": 2.55, "band_gap_eV": 0.49, "gap_is_direct": true, "least_direct_gap_eV": 0.49, "density_g_per_cm3": 6.19, "volume_Å3_per_atom": 25.31, "magnetic_order": "none", "formation_energy_with_spin_orbit_eV_per_atom": -0.494, "band_gap_with_spin_orbit_eV": 0.46, "least_direct_gap_with_spin_orbit_eV": 0.46, "dimensions_of_bonding": 3, "is_polar": true, "nearest_neighbours_Å": {"Cd–S": 2.53, "Hg–S": 2.55}, "neighbours": {"Hg": "4 S at 2.55 Å [HgS₄ tetrahedron]", "Cd": "4 S (3 at 2.53 and 1 at 2.54 Å) [CdS₄ tetrahedron]", "S1": "3 Cd at 2.53 Å and 1 Hg at 2.55 Å", "S2": "1 Cd at 2.54 Å and 3 Hg at 2.55 Å"}, "lowest_mixture_of_other_formulas": [{"formula": "CdS", "space_group": "P6_3mc", "share_of_atoms": 0.5, "formation_energy_eV_per_atom": -0.786, "structure_is_from": "the Materials Project"}, {"formula": "HgS", "space_group": "P3_221", "share_of_atoms": 0.5, "formation_energy_eV_per_atom": -0.242, "structure_is_from": "the Materials Project"}], "energy_above_that_mixture_meV_per_atom": 25}, "structure": {"cell": {"a": 4.156, "c": 20.303}, "sites": [["Hg", "3a", 0, 0, 0], ["Cd", "3a", 0, 0, 0.4991], ["S", "3a", 0, 0, 0.1258], ["S", "3a", 0, 0, 0.624]], "relaxed_in": "r²SCAN+rVV10", "before_relaxation": {"source": "a calculated one from the Alexandria database", "space_group": "R3m", "cell": {"a": 4.219, "c": 20.617}, "sites": [["Hg", "3a", 0, 0, 0], ["Cd", "3a", 0, 0, 0.4991], ["S", "3a", 0, 0, 0.1258], ["S", "3a", 0, 0, 0.6239]]}}, "notes_on_the_results": {"notes": ["With a gap as narrow as this crystal's, r²SCAN+rVV10 can put the wrong valley lowest, as it does in Ge.", "Through its 4 S, Hg shares corners with 6 Hg (Hg–S–Hg 109°) and 6 Cd. Through its 4 S, Cd shares corners with 6 Hg and 6 Cd (Cd–S–Cd 110°).", "Another structure of this formula, one built by analogy in space group P-4m2, lies 1 meV per atom above the crystal, which counts as a tie, and has nearly the same volume.", "No moments survive from a start with parallel spins.", "The band gap is direct, at Γ.", "In r²SCAN+rVV10, a gap as narrow as this crystal's is often half the real one, or less."]}, "run_times": {"relaxation_and_ground_state": ["The learned potential PET-MAD, first guess at the structure, which DFT may not use (4 atoms): 11 s on 4 vCPUs (Intel Xeon).", "r²SCAN+rVV10 single point, 3 runs (4 atoms): from 7 s (108 k-points, spin-polarised) to 8 s (392 k-points) on 4 vCPUs (AMD EPYC), summing to 22 s.", "r²SCAN+rVV10 relaxation (4 atoms, 196 k-points, 5 steps): 11 s on 4 vCPUs (AMD EPYC).", "r²SCAN+rVV10 single point with band energies, 4 runs (4 atoms, 256 k-points): from 7 s (bands at 15 k-points) to 17 s (bands at 150 k-points) on 4 vCPUs, summing to 40 s.", "r²SCAN+rVV10+SOC single point with band energies (4 atoms, 108 k-points, bands at 7 k-points): 10 s on 4 vCPUs (AMD EPYC).", "Together these used 6.3 vCPU-minutes."]}}